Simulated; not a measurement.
{"title": "Cl₂ splitting its Cl–Cl bond, from starts over InCl and As, on bare InAs(110) (after 1 Cl₂)", "sort": "a cation's further halogenation", "process": "chemical etching, by neutral molecules or atoms in a vacuum, with no ions, light or solvent", "equation": "*InCl + Cl₂(g) → *InCl–Cl + Cl (on 1 As), where Cl63 is shared with In50", "notation": "A star marks an atom that is bound to the rest of the solid, a dot a dangling bond, and (g) one molecule or atom in the gas. A cation is written with every halogen that touches it, shared ones included, and without its other anions, so that isn't its valence.", "surface": "bare InAs(110). The surface had already been through *In + *As + Cl₂(g) → *In–Cl + *As–Cl. Each earlier step gave the lowest such product that a search found, whatever its barrier.", "molecules": ["Cl₂, chlorine"], "series": [{"series": "A molecule parts over two of the surface's atoms (the etchant: Cl₂; the proton's relay: none; the earlier steps: 1 × Cl₂ on one cation; the atoms to which its halves are drawn: a cation and As)", "what_changes": "the surface and its site", "here": "bare InAs(110); In and As"}, {"series": "A molecule parts over two of the surface's atoms (the etchant: Cl₂; the proton's relay: none; the surface: bare InAs(110); the atoms to which its halves are drawn: In and As; the earlier steps' gas: Cl₂)", "what_changes": "the number of earlier steps on that atom", "here": "1"}, {"series": "A molecule parts over two of the surface's atoms (the etchant: X₂; the proton's relay: none; the surface: bare InAs(110); the earlier steps: 1 × X₂ on one In; the atoms to which its halves are drawn: In and As)", "what_changes": "the halogen X", "here": "Cl"}], "method": {"slab": "The slab was cut from the bulk crystal, with 5 atomic layers and a bare, relaxed back. The lowest 2 are held. For this record DFT relaxed all but the 24 held atoms of the slab's 62 (In₃₀As₃₀Cl₂), in a periodic cell of 12.90 by 12.16 Å at 90° (1.57 nm²) that is 27.5 Å high.", "dft": "Plane-wave PAW DFT, with a cutoff of 510 eV (around which the plane waves fade out), a 2×2 mesh of k-points shifted from Γ by 0.5 and 0.5 of a step, Gaussian smearing of 0.01 eV and a dipole correction. Each gas is one molecule in a box, at the same cutoff. Structures were converged on r²SCAN+rVV10's own forces, to 0.03 eV/Å unless a doubt says otherwise, by our optimiser, in which a learned potential only chooses the next point. Each energy is then a single point with a search for lower electronic states, magnetic ones included. The values in HSE06-D3(BJ), rev-vdW-DF2, RPBE and ωB97M-V are such single points on r²SCAN+rVV10's structures, and not those methods' own minima or saddles. RPBE has no dispersion term, so can put a state that dispersion binds, as it does a large adsorbed molecule, far too high.", "search": "Paths were searched with the potential PET-MAD (PET-MAD-S 1.6, learned from r²SCAN without spin), with D3(BJ) added. From 4 choices of reacting atoms it relaxed 112 poses with the bonds half made, tried to climb from 16 of them to saddles, and drove the bonds from 10 other starts, and found 8 paths, repeats included. The choices were of these sorts: over two bonded atoms; over two atoms that aren't bonded. One of the lowest paths was then tried in DFT. Each saddle has a negative curvature in DFT, and was followed down on both sides. A lower path, or another reaction altogether, may exist. Any barrier between the gas and the path's start wasn't searched for in DFT. Beside those counts, a second search from 40 new starts, with another learned potential, offered DFT no further path. DFT also relaxed 2 adsorbed forms that an earlier search had met on this surface, for this step or another, or that were built from a like step's. That gave the adsorbed complex.", "zero_point_terms": "They are harmonic, from the vibrations of 9 atoms at and around the reacting bonds, with all the others held.", "warnings": "The optimiser's points go through the program's interface for dynamics, which can warn of a trajectory's energy whenever the search jumps to an unrelated structure. A real change of electronic state at a given structure shows against its single point, and is then listed as a doubt."}, "known_errors": ["This sort of step hasn't been checked against measurements. Where 17 saddles from the same search were set against experiments, mostly for small molecules on silicon and metals, r²SCAN+rVV10's energy from the gas was off by 0.38 eV on average (70% of their mean size), and too low in 16.", "In a random 44 steps with a whole barrier, a harder search from another seed moved that by a mean 0.04 eV (3%), and lowered no highest saddle by over 0.05 eV, but in two it found only a barrier 0.3 or 0.5 eV (5 or 48%) higher. Of eight with a partial or stray path, it lowered one by 1.05 eV (75% of those barriers' mean). Of 11 with no barrier, it gave a saddle in one. ", "Energies are electronic ones, extrapolated to no smearing, with no zero-point, thermal or entropy terms and no spin–orbit coupling. They hold for this slab and coverage, and the slab's size wasn't varied for this case.", "A surface that earlier steps prepared may not be in its lowest form. "], "doubts": ["In this step both of the molecule's halves form new bonds. A step in which one atom is taken and the rest escapes as a radical wasn't searched, and may be easier.", "Some of these results are doubtful; see the notes after them."], "reacting_bonds": {"mechanism_searched": "The molecule's Cl goes to In. Its other Cl is drawn towards As, but may end elsewhere.", "site_and_mechanism": "over two bonded atoms", "bonds_to_form": ["In49–Cl63"], "bonds_to_break": ["Cl63–Cl64"], "pairs_that_the_search_drew_together": ["As59–Cl64"], "bonds_free_to_break_or_stay": ["In49–As59"]}, "outcome": "One saddle was found on the path. On its path the gas has already split at other atoms by the path's start, at -2.74 eV in r²SCAN+rVV10, and the way on to the named cation is uphill.", "values": [{"quantity": "barrier, for a later part of the step", "definition": "The energy of the saddle less that of the path's start.", "eV": {"r²SCAN+rVV10": 0.44, "HSE06-D3(BJ)": 0.57, "rev-vdW-DF2": 0.32, "RPBE": 0.49, "ωB97M-V": 0.49}, "agreement": "The slab's 4 methods with dispersion span 0.25 eV, or 57% of r²SCAN+rVV10's value.", "zero_point_term_to_add_eV": {"r²SCAN+rVV10": -0.01}}, {"quantity": "saddle's energy from the gas, for a later part of the step", "definition": "The energy of the saddle less that of the reactants apart. It's negative where the saddle lies below the gas's level.", "eV": {"r²SCAN+rVV10": -2.3, "HSE06-D3(BJ)": -2.19, "rev-vdW-DF2": -2.13, "RPBE": -1.47, "ωB97M-V": -2.19}, "agreement": "The slab's 4 methods with dispersion agree on the sign, and span 0.17 eV, or 7% of r²SCAN+rVV10's value. RPBE, without dispersion, has the same sign as r²SCAN+rVV10.", "zero_point_term_to_add_eV": {"r²SCAN+rVV10": 0.02}}, {"quantity": "reverse barrier, for a part of the step", "definition": "The energy of the saddle less that of the path's end.", "eV": {"r²SCAN+rVV10": 0.18, "HSE06-D3(BJ)": 0.11, "rev-vdW-DF2": 0.17, "RPBE": 0.24, "ωB97M-V": 0.2}, "agreement": "The slab's 4 methods with dispersion span 0.09 eV, or 50% of r²SCAN+rVV10's value.", "zero_point_term_to_add_eV": {"r²SCAN+rVV10": 0.0}}, {"quantity": "adsorption energy", "definition": "The energy of the adsorbed complex less that of the reactants apart. It's negative where the gas binds, before any of its bonds parts. In that state it already has a chemical bond to the surface (Cl61–Cl64 at 2.37 Å). Only places near the reacting sites were searched.", "eV": {"HSE06-D3(BJ)": -0.62, "rev-vdW-DF2": -0.73, "RPBE": -0.03, "ωB97M-V": -0.33}, "zero_point_term_to_add_eV": {"r²SCAN+rVV10": 0.02}}, {"quantity": "reaction energy", "definition": "The energy of the path's end less that of the reactants apart. It's negative where the step releases energy. The product is the minimum in which this path ends, and may not be the lowest.", "eV": {"r²SCAN+rVV10": -2.48, "HSE06-D3(BJ)": -2.3, "rev-vdW-DF2": -2.3, "RPBE": -1.71, "ωB97M-V": -2.39}, "agreement": "The slab's 4 methods with dispersion agree on the sign, and span 0.18 eV, or 7% of r²SCAN+rVV10's value. RPBE, without dispersion, has the same sign as r²SCAN+rVV10.", "zero_point_term_to_add_eV": {"r²SCAN+rVV10": 0.02}}, {"quantity": "reaction energy to the lowest product found", "definition": "The energy of the same bond's splitting, to the lowest product of a separate search over sites and conformers, which a learned potential proposed and DFT relaxed. No path to that product was calculated. This case's series take this value. Its route or site: over two atoms that aren't bonded. In it In49 is bonded to Cl63, As59, As43 and Cl61; As56 is bonded to Cl64, In39, In50 and In52; Cl63 is bonded to In49 and As55; Cl64 is bonded to As56. The lowest product also has In52–Cl62 and In53–Cl61 formed, and In49–As55 parted, which its energy includes.", "eV": {"r²SCAN+rVV10": -2.71, "HSE06-D3(BJ)": -2.62, "rev-vdW-DF2": -2.54, "RPBE": -1.72, "ωB97M-V": -2.63}, "agreement": "The slab's 4 methods with dispersion agree on the sign, and span 0.17 eV, or 6% of r²SCAN+rVV10's value. RPBE, without dispersion, has the same sign as r²SCAN+rVV10."}], "notes": ["In the potential, 1 of the 8 paths that were found reached the product with no saddle.", "No rate is given, since the barrier or the vibrations that were calculated don't support one."], "states": {"about": "All of these are r²SCAN+rVV10's, unless a key names another method. An atom's number is its place in the cell, and a bonded neighbour is any atom within about 1.3 times the sum of the covalent radii, which at a saddle can be a mere contact. Energies count from the surface before the step, with any arriving gas far away. An imaginary wavenumber is from DFT's curvature along a direction that the optimiser's model gave, so its size is a lower limit. A slab's gap and edges are those of the whole thin slab at its k-points, surface states and underside included, so they aren't the material's own. Those points omit Γ, so they can overstate even the slab's gap, and serve only to compare states. Where a molecule has no bound empty level, its LUMO is a state of its box. The dipole is the whole cell's, and is positive where its positive end is on top.", "in_order": [{"state": "the surface before the step", "is": "a minimum", "lengths_Å": {"In49–As59": 2.6}, "bonded_neighbours_Å": {"In49": "Cl61 2.38, As59 2.60, As43 2.64, As55 2.76", "As59": "In53 2.59, In49 2.60, In38 2.64"}, "bader_charges_e": {"In49": 1.02, "As59": -0.64}, "gap_eV": {"r²SCAN+rVV10": 1.73, "HSE06-D3(BJ)": 2.05}, "band_edges_from_the_vacuum_eV": {"r²SCAN+rVV10": {"highest_filled": -5.84, "lowest_empty": -4.12}, "HSE06-D3(BJ)": {"highest_filled": -6.0, "lowest_empty": -3.96}}, "dipole_e_Å": -0.39}, {"state": "the arriving gas", "is": "a molecule of Cl₂", "lengths_Å": {"Cl63–Cl64": 1.99}, "bonded_neighbours_Å": {"Cl63": "Cl64 1.99", "Cl64": "Cl63 1.99"}, "bader_charges_e": {"Cl63": 0.0, "Cl64": 0.0}, "homo_lumo_gap_eV": {"r²SCAN+rVV10": 3.47, "HSE06-D3(BJ)": 4.75}}, {"state": "the adsorbed complex", "is": "a minimum off the path, the lowest that was found with the gas whole, which may lie at another site", "lengths_Å": {"Cl63–Cl64": 2.24, "Cl63–In53": 2.67, "Cl64–Cl61": 2.37}, "bonded_neighbours_Å": {"In53": "As59 2.63, As57 2.64, As47 2.64, Cl63 2.67", "Cl61": "Cl64 2.37, In49 2.56", "Cl63": "Cl64 2.24, In53 2.67", "Cl64": "Cl63 2.24, Cl61 2.37"}, "bader_charges_e": {"In53": 0.89, "Cl61": -0.39, "Cl63": -0.3, "Cl64": -0.02, "sum over the atoms from the gas": -0.33}, "gap_eV": {"r²SCAN+rVV10": 1.21, "HSE06-D3(BJ)": 1.78}, "dipole_e_Å": -0.31, "other_bonds_since_the_reactants": "In53–Cl63 and Cl61–Cl64 formed"}, {"state": "the path's start", "is": "a minimum", "energy_eV": -2.74, "lengths_Å": {"In49–Cl63": 5.2, "Cl63–Cl64": 3.51, "As59–Cl64": 2.19, "In49–As59": 2.69}, "bonded_neighbours_Å": {"In49": "Cl61 2.34, As43 2.63, As55 2.69, As59 2.69", "As59": "Cl64 2.19, In53 2.64, In49 2.69, In38 2.69", "Cl63": "In50 2.38", "Cl64": "As59 2.19"}, "bader_charges_e": {"In49": 1.08, "As59": -0.13, "Cl63": -0.64, "Cl64": -0.45, "sum over the atoms from the gas": -1.09}, "gap_eV": {"r²SCAN+rVV10": 1.68, "HSE06-D3(BJ)": 2.02}, "dipole_e_Å": -0.75, "other_bonds_since_the_reactants": "In50–Cl63 formed"}, {"state": "the saddle", "is": "a saddle", "energy_eV": -2.3, "lengths_Å": {"In49–Cl63": 3.0, "Cl63–Cl64": 3.4, "As59–Cl64": 2.21, "In49–As59": 2.63}, "angles_deg": {"Cl64–Cl63–In49": 75, "As59–In49–Cl63": 82}, "imaginary_wavenumber_per_cm": 52, "bonded_neighbours_Å": {"In49": "Cl61 2.34, Cl63 3.00, As59 2.63, As55 2.63", "As59": "Cl64 2.21, In49 2.63, In53 2.66, In38 2.68", "Cl63": "In50 2.54, In49 3.00", "Cl64": "As59 2.21"}, "bader_charges_e": {"In49": 1.17, "As59": -0.12, "Cl63": -0.67, "Cl64": -0.48, "sum over the atoms from the gas": -1.15}, "gap_eV": {"r²SCAN+rVV10": 1.54, "HSE06-D3(BJ)": 1.88}, "dipole_e_Å": -0.57, "other_bonds_since_the_reactants": "In50–Cl63 formed, and As43–In49 parted"}, {"state": "the path's end", "is": "a minimum", "energy_eV": -2.48, "lengths_Å": {"In49–Cl63": 2.51, "Cl63–Cl64": 3.54, "As59–Cl64": 2.23, "In49–As59": 2.66}, "bonded_neighbours_Å": {"In49": "Cl61 2.33, Cl63 2.51, As59 2.66, As55 2.66", "As59": "Cl64 2.23, In49 2.66, In38 2.69, In53 2.71", "Cl63": "In49 2.51, In50 2.68", "Cl64": "As59 2.23"}, "bader_charges_e": {"In49": 1.27, "As59": -0.14, "Cl63": -0.62, "Cl64": -0.5, "sum over the atoms from the gas": -1.12}, "gap_eV": {"r²SCAN+rVV10": 1.52, "HSE06-D3(BJ)": 1.85}, "dipole_e_Å": -0.51, "other_bonds_since_the_reactants": "In50–Cl63 formed, and As43–In49 parted"}]}, "structures": {"about": "Positions in Å of the reacting groups and the atoms that hold them, with the vacuum along +z. The minima and saddles are r²SCAN+rVV10's. The slab is periodic in its plane, so two bonded atoms may be printed a cell apart.", "the path's start": "In38 2.22 3.16 12.64; As43 4.30 -1.52 12.73; In49 4.30 -0.10 14.95; In50 4.30 6.39 14.94; In53 -0.25 0.21 14.32; As55 6.51 1.39 14.66; As59 2.09 1.39 14.66; Cl61 4.31 -1.31 16.96; Cl63 4.30 4.79 16.71; Cl64 1.59 2.58 16.43", "the saddle": "In38 2.17 3.15 12.47; As43 4.30 -1.22 13.12; In49 4.30 1.04 15.54; In50 4.30 6.08 14.79; In53 -0.29 0.15 14.31; As55 6.71 1.63 14.66; As59 1.90 1.63 14.66; Cl61 4.30 -0.10 17.57; Cl63 4.30 3.97 16.20; Cl64 1.03 3.07 16.09", "the path's end": "In38 2.16 3.11 12.51; As43 4.30 -1.24 13.09; In49 4.30 1.84 16.06; In50 4.30 6.24 14.69; In53 -0.26 0.20 14.36; As55 6.64 1.69 14.80; As59 1.96 1.69 14.79; Cl61 4.30 0.71 18.10; Cl63 4.30 4.31 16.55; Cl64 0.96 3.25 16.04"}, "notes_on_the_results": {"doubts": ["At the path's start Cl63–Cl64 parted already. No saddle was located for that, and one may lie higher.", "One of the adsorbed forms that were tried reacted as DFT relaxed it, by this step or another, so there may be a way with no barrier."]}, "run_times": ["search for the lowest product with the learned potential PET-MAD and D3(BJ), 2 runs (62 to 64 atoms): 89 to 120 s each on 16 vCPUs (Intel Xeon).", "r²SCAN+rVV10 relaxation, with the learned potential PET-MAD choosing the steps, 11 runs (60 to 64 atoms): 69 to 399 s each on 16 vCPUs (AMD EPYC, AMD EPYC 9755, Intel Xeon, Intel Xeon 6975P-C).", "r²SCAN+rVV10 single point, with a search for lower electronic states, 14 runs (60 to 64 atoms): 119 to 375 s each on 16 vCPUs (AMD EPYC, AMD EPYC 9755, Intel Xeon, Intel Xeon 6975P-C).", "r²SCAN+rVV10 relaxation of a molecule in the DFT code, with the learned potential PET-MAD choosing the steps (2 atoms): 10 s on 8 vCPUs (AMD EPYC).", "r²SCAN+rVV10 single point of a molecule in the DFT code, with a search for lower electronic states (2 atoms): 13 s on 8 vCPUs (AMD EPYC).", "relaxations with the learned potential PET-MAD and D3(BJ) (62 atoms): 44 s on 8 vCPUs (Intel Xeon).", "search for the step's paths with the learned potential PET-MAD and D3(BJ) (64 atoms): 949 s on 16 vCPUs (AMD EPYC).", "starts for a second search with the learned potential PET-MAD and D3(BJ) (64 atoms): 125 s on 8 vCPUs (Intel Xeon).", "searches for saddles and their ends with a learned potential, and not DFT (64 atoms): 166 s on one shared H100.", "r²SCAN+rVV10 search for saddles and their ends in the DFT code, with the learned potential PET-MAD choosing the steps, 3 runs (64 atoms): 827 to 17,646 s each on 16 vCPUs (AMD EPYC, Intel Xeon).", "rev-vdW-DF2 single point, with a search for lower electronic states, 3 runs (62 to 64 atoms): 94 to 281 s each on 16 vCPUs (AMD EPYC, AMD EPYC 9755, Intel Xeon Platinum 8488C).", "RPBE single point, with a search for lower electronic states, 3 runs (62 to 64 atoms): 83 to 157 s each on 16 vCPUs (AMD EPYC, AMD EPYC 9755).", "HSE06-D3(BJ) single point, with a search for lower electronic states, 3 runs (62 to 64 atoms): 22 to 25 s each on one H100.", "ωB97M-V single point, with a search for lower electronic states, 3 runs (62 to 64 atoms): 78 to 80 s each on one H100.", "rev-vdW-DF2 single point of a molecule in the DFT code, with a search for lower electronic states (2 atoms): 9 s on 8 vCPUs (AMD EPYC).", "RPBE single point of a molecule in the DFT code, with a search for lower electronic states (2 atoms): 5 s on 8 vCPUs (AMD EPYC).", "HSE06-D3(BJ) single point of a molecule in the DFT code, with a search for lower electronic states (2 atoms): 9 s on 8 vCPUs (AMD EPYC).", "ωB97M-V single point of a molecule in the DFT code, with a search for lower electronic states (2 atoms): 19 s on 8 vCPUs (AMD EPYC).", "rev-vdW-DF2 single points on 3 structures in the DFT code, with a search for lower electronic states (64 atoms): 272 s on 16 vCPUs (AMD EPYC).", "RPBE single points on 3 structures in the DFT code, with a search for lower electronic states (64 atoms): 241 s on 16 vCPUs (AMD EPYC).", "HSE06-D3(BJ) single points on 3 structures in the DFT code, with a search for lower electronic states (64 atoms): 70 s on one H100.", "ωB97M-V single points on 3 structures in the DFT code, with a search for lower electronic states (64 atoms): 230 s on one H100.", "r²SCAN+rVV10 force constants by finite differences in the DFT code, 5 runs (62 to 64 atoms): 576 to 2,112 s each on 16 vCPUs (AMD EPYC, AMD EPYC 9755, Intel Xeon).", "r²SCAN+rVV10 force constants by finite differences in the DFT code (2 atoms): 23 s on 8 vCPUs (AMD EPYC)."]}